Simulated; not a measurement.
{"formula": "Ca2AgPuO6", "space_group": "C2/m", "property": "electric field gradients and quadrupole couplings", "method": {"name": "r²SCAN+U (U = 1 eV on Pu)", "program": "dft", "known_error": "In our tests on 74 crystals, none a known magnet or with a U, 83 quadrupole couplings lay typically 10% from the measured ones, but small ones can be far off, and in four salts with nearly degenerate d orbitals Fe's Mössbauer splittings were mostly 1.6 to 3 times too large."}, "notes": ["The gradients are for atoms at rest. Vzz is the tensor's principal value of largest size. A coupling is the size of eQVzz/h, for the isotope's tabulated quadrupole moment Q (Stone, IAEA, INDC(NDS)-0833, 2021). A site's number counts its element's sites in the structure's order.", "Spin–orbit coupling is left out, which can move the gradients at and beside Pu. In our tests it moved some heavy elements' by next to nothing, and Bi's in Bi₂Se₃ by over half.", "The gradients are those of the magnetic state, whose order, uneven filling of the orbitals or slight distortion can give a site a gradient or an asymmetry that the structure's symmetry forbids. Where it makes a site's atoms differ, the largest is given. An NQR line leaves out the hyperfine field of that order, which would split it.", "The remaining notes are on the crystal's structure and ground state.", "r²SCAN+U can choose the wrong magnetic order, or give one to a crystal that really has none."], "caution": "Some of these results are doubtful; see the notes after them.", "structure": {"cell": {"a": 10.488, "b": 5.754, "c": 5.685, "beta": 122.27}, "sites": [["Ag", "2a", 0, 0, 0], ["Ca", "4i", 0.2503, 0, 0.7042], ["Pu", "2d", 0, 0.5, 0.5], ["O", "4i", 0.3042, 0, 0.1521], ["O", "8j", 0.0838, 0.2581, 0.3534]], "relaxed_in": "r²SCAN+U (U = 1 eV on Pu)", "starting_structure": "a calculated one from the Alexandria database"}, "values": {"sites": {"Ag": {"Vzz_1e21_V_per_m2": 12.3, "asymmetry": 0.22}, "Ca": {"Vzz_1e21_V_per_m2": -2.27, "asymmetry": 0.52, "isotope": "43Ca", "quadrupole_coupling_size_MHz": 2.24, "highest_NQR_line_MHz": 0.466}, "Pu": {"Vzz_1e21_V_per_m2": null}, "O1": {"Vzz_1e21_V_per_m2": 5.24, "asymmetry": 0.23, "Vzz_axis": "towards a neighbouring Pu", "isotope": "17O", "quadrupole_coupling_size_MHz": 3.25, "highest_NQR_line_MHz": 0.964}, "O2": {"Vzz_1e21_V_per_m2": 5.48, "asymmetry": 0.1, "Vzz_axis": "at 15° to its shortest bond (to Pu)", "isotope": "17O", "quadrupole_coupling_size_MHz": 3.39, "highest_NQR_line_MHz": 1.02}}}, "ground_state": {"method": "r²SCAN+U", "program": "dft", "energy_above_hull_meV_per_atom": 101, "magnetic_order": "antiferromagnetic"}, "notes_on_the_results": {"notes": ["In 10²¹ V/m², Vzz comes out as +35.7 (asymmetry 0.99) at Pu. That isn't given as a value, since the f shell may be partly filled, and this calculation can't be relied on for which of its orbitals are filled.", "By Löwdin's projections, O1's p orbital along the axis of Vzz holds 1.48 electrons, and the two across it 1.63 each on average; O2's p orbital along the axis of Vzz holds 1.52 electrons, and the two across it 1.66 each on average. These counts move charge from anions to cations, so they compare only between sites with like neighbours, and to about 0.03 electron. In our tests an imbalance of under 0.2 electron followed the gradient poorly.", "Where the asymmetry is near 1, Vzz's sign and axis say little.", "The remaining notes are on the crystal's structure and ground state.", "The ground state's moments on plutonium are the spins alone, without the orbital moments that spin–orbit coupling brings. The real moments on plutonium, and their order, may be quite different, or they may vanish.", "The electrons with a U may settle in several states, and this is the lowest that a search found in this cell."]}, "run_times": {"this_property": ["r²SCAN+U single point with electric field gradients (20 atoms, 160 k-points, spin-polarised): 44 s on 16 vCPUs (AMD EPYC).", "r²SCAN+U single point (20 atoms, 160 k-points, spin-polarised): 2.5 min on 16 vCPUs (Intel Xeon).", "Together these used 52 vCPU-minutes."]}}